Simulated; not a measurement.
{"formula": "KSi", "space_group": "I4_1/acd", "property": "lattice thermal conductivity", "of": {"temperature_K": 600}, "method": {"name": "the phonons' Boltzmann equation with three-phonon, four-phonon and isotope scattering, and wave-like tunnelling between branches, on forces from r²SCAN", "program": "The DFT code, phono3py 4.13 and FourPhonon 1.3, with our own scripts for the force constants", "known_error": "In our tests near 300 K, some in PBEsol, crystals that were too anharmonic for this method or had imaginary modes came out at 0.3 to 4 times the measured value."}, "notes": ["An element's sites are numbered in the order in which the structure lists them.", "Wavevectors q are in the reciprocal axes of the conventional cell.", "The remaining notes are on the crystal's structure and ground state.", "A real form can lie above another if it is made at high pressure or temperature. DFT can also misrank two forms, as r²SCAN puts rutile above anatase, and hcp Co above bcc.", "The gap in r²SCAN is typically 20 to 30% too narrow, by our tests."], "caution": "Some of these results are doubtful; see the notes after them.", "structure": {"origin_choice": 2, "cell": {"a": 10.585, "c": 17.207}, "sites": [["K", "16e", 0.1427, 0, 0.25], ["K", "16f", 0.1221, 0.3721, 0.125], ["Si", "32g", 0.0614, 0.1531, 0.4242]], "relaxed_in": "r²SCAN", "starting_structure": "a calculated one from the Materials Project"}, "values": {"conductivity_W_per_m_K": null}, "ground_state": {"method": "r²SCAN", "program": "dft", "energy_above_hull_meV_per_atom": 15, "magnetic_order": "none"}, "notes_on_the_results": {"notes": ["The conductivity isn't settled, since in displacements as large as thermal motion's at 600 K the cubic forces are 33.5% of the harmonic ones, and we trust force constants of the lattice at rest only up to 30%. The fitted force constants give no imaginary phonon.", "Its phonons' widths are on average 9.1% of their frequencies, where we trust this perturbation theory only up to 8%. Without four-phonon scattering, whose calculated rates are unsure once they are so high, the mean width would be 4.4%. The solution itself came to 0.45 W/(m K), as a mean over directions. That and the figures below may be far off, and count as no values. In our tests, crystals that were too anharmonic mostly came out at 0.4 to 0.9 times their measured conductivities, but CuI at 4 times. The force constants were fitted to the forces in 46 randomly displaced supercells, with Born charges found by perturbation theory with r²SCAN.", "By direction, the solution came to 0.47 W/(m K) in the plane of a and b, and 0.41 along c.", "The heat capacity is 1.35 MJ/(m³ K). In displacements as large as classical thermal motion's, the cubic forces are 33% of the harmonic ones. The strongest bonds set that figure, which says little of a loosely held atom. Over all the modes, most of which carry little heat, the phonons' widths are on average 9.1% of their frequencies, and would be 4.4% without four-phonon scattering. Four-phonon collisions make 16% of the scattering of those that carry the heat.", "Half of the heat is carried by phonons below 35 cm⁻¹, and nine tenths below 93, in a spectrum that reaches 487 and whose widest gap runs from 168 to 289. Half is carried by free paths of over 5.0 nm, in modes that hold 0.52% of the heat capacity. Half is carried by phonons that are faster than 2.3 km/s, and half by those that live longer than 2.0 ps. These medians follow whichever modes still carry the heat, so more scattering can raise them.", "By frequency, in steps of 20 cm⁻¹ from zero, the shares of the heat are 11, 53, 15, 7, 7 and 4%, with 4% above 120. By branch, counted from the lowest at each wavevector, the first 6 carry 23, 21, 29, 4, 2 and 1%, and the other 90 together 21%.", "These are the 8 modes with the largest shares of the heat on this mesh of 150 wavevectors, each with its number of equivalent wavevectors, its frequency, speed and lifetime, and their joint share: branch 3 at q = (1/5, 0, 0), ×4, 26 cm⁻¹, 4.0 km/s, 6.2 ps, 10.7%; branch 3 at q = (1/5, 0, 1/3), ×8, 37 cm⁻¹, 3.7 km/s, 2.0 ps, 5.2%; branch 1 at q = (1/5, 0, 0), ×4, 16 cm⁻¹, 2.4 km/s, 6.4 ps, 4.0%; branch 1 at q = (1/5, 0, 1/3), ×8, 22 cm⁻¹, 2.3 km/s, 3.8 ps, 3.8%; branch 1 at q = (1/5, 1/5, 0), ×4, 20 cm⁻¹, 2.2 km/s, 8.0 ps, 3.7%; branch 2 at q = (1/5, 0, 1/3), ×8, 23 cm⁻¹, 2.5 km/s, 2.9 ps, 3.4%; branch 2 at q = (1/5, 0, 0), ×4, 16 cm⁻¹, 2.6 km/s, 4.8 ps, 3.4%; branch 3 at q = (1/5, 1/5, 0), ×4, 37 cm⁻¹, 4.0 km/s, 2.1 ps, 3.0%. The modes nearest Γ also stand for the longer waves that the mesh misses, so their shares, and those of the lowest frequencies, depend on the mesh. The four-phonon rates are sampled at random, so the lifetime and share of a mode that is scattered mostly that way can be far off.", "It would be 11% higher without four-phonon scattering, the same with one isotope of each element, and the same by relaxation times. Tunnelling between modes gives 57% of it, or 0.26 W/(m K), which is left out of the shares of the heat above. Our own correction for the longest sound waves, which phono3py's mesh samples poorly, gives 8% of the conductivity. In grains of 100 nm, whose walls scatter every phonon, it is 0.43 W/(m K), or 96% as much. That includes 0.26 W/(m K) of tunnelling, which was calculated again with the walls' scattering added to the modes' widths. Of the heat in those grains, tunnelling aside, half is carried below 36 cm⁻¹ and nine tenths below 96, and the lowest three branches carry 70%. With tunnelling, the conductivity within such a grain is 0.45 W/(m K) along a, 0.45 along b and 0.40 along c. Tunnelling isn't calculated again for the mean values without four-phonon scattering and with one isotope of each element, but is held at 0.26 W/(m K).", "By the fitted force constants, the lowest optical mode at Γ is 62 cm⁻¹, with 54% of its kinetic energy on K (37% on K2 and 16% on K1) and 46% on Si; and the lowest mode of the waves that double the cell, at the zone-boundary point q = (0, 0, 1), is 37 cm⁻¹, with 52% of its kinetic energy on K (28% on K2 and 24% on K1) and 48% on Si. Under 40 cm⁻¹ the fit can be off by tens of cm⁻¹, and can hide a weak instability. A mode can be low because its atoms are heavy, so these shares needn't show which atom is held most loosely.", "At 600 K its phonons are strongly damped. Heat then also shifts their frequencies, which is left out, and can change the value by a third or more.", "A separate calculation of its harmonic spectrum, by frozen waves, found no imaginary mode at its own wavevectors.", "The remaining notes are on the crystal's structure and ground state.", "The crystal lies 15 meV per atom above another structure of this formula, a measured one (COD 8102921) in space group P-43n."]}, "run_times": {"this_property": ["Drawing of randomly displaced supercells: 2 s on 4 vCPUs (AMD EPYC).", "r²SCAN single point, 50 runs: from 12 s (96 atoms, 4 k-points) to 60 s (160 atoms, 4 k-points) on 16 vCPUs (AMD EPYC), summing to 25 min.", "r²SCAN DFPT permittivity and Born charges with their ground state (32 atoms, 16 k-points, further k-points of its own for the field's response): 38 s on 16 vCPUs (AMD EPYC).", "phono3py and FourPhonon, phonon Boltzmann transport with three-phonon scattering and randomly sampled four-phonon processes, after a fit of force constants to given forces (32 atoms, 150 three-phonon q-points): 4.8 min on 16 vCPUs (AMD EPYC).", "Together these used 8.0 vCPU-hours."]}}